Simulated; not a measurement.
{"formula": "Y7Ni3", "space_group": "P6_3mc", "property": "relaxed structure and formation energy", "method": {"name": "r²SCAN", "program": "dft", "known_error": "On alloys and other crystals with few anions or none in our tests, it missed measured formation enthalpies by 0.05 eV per atom and volumes by 1.5% on average. Its competing phases and elements may have used any of our builds. Put on one zero, their energies agreed within 0.13 meV per atom in nine of ten, but about one magnetic run in fifty ended in another state."}, "notes": ["A learned potential took the relaxation's first steps, and DFT finished it. No distortion of lower symmetry was looked for, except any that an order of spins or orbitals brings, so the crystal may be unstable against one.", "The hull is built from a list of measured and predicted phases of these elements, in the same method. Most of those were relaxed by a learned potential and then loosely by DFT, which in a few left the potential's cell as it was.", "In our tests the cohesive energies of 22 transition metals missed by 0.4 eV per atom on average, and a compound carries its elements' errors in proportion.", "The states at the Fermi level are averaged over about 0.1 eV.", "A label such as Y1 counts that element's sites, in the structure's order.", "The formation energy is relative to hcp Y (ferromagnetic in r²SCAN, unlike the real metal; the moments lower that metal by about 40 meV per Y atom) and ferromagnetic fcc Ni.", "Our list of phases has no other structure of this formula, so none was compared.", "r²SCAN can give a metal moments that are too large, or that the real one lacks, and can choose the wrong order."], "values": {"formation_energy_eV_per_atom": -0.212, "energy_above_hull_meV_per_atom": 27, "cohesive_energy_eV_per_atom": 4.49, "band_gap_eV": 0.0, "states_at_fermi_level_per_eV_per_atom": 1.2, "unenhanced_sommerfeld_coefficient_mJ_per_K2_per_mol_of_atoms": 2.83, "density_g_per_cm3": 5.23, "volume_Å3_per_atom": 25.35, "magnetic_order": "ferromagnetic", "kind_of_order_is_decided_in_this_method": true, "net_moment_μB_per_formula_unit": 2.48, "dimensions_of_bonding": 3, "is_polar": true, "nearest_neighbours_Å": {"Y–Ni": 2.76}, "neighbours": {"Y1": "3 Ni at 2.79 Å and 9 Y (3 at 3.48, 3 at 3.65 and 3 at 3.67 Å)", "Y2": "3 Ni (1 at 2.79 and 2 at 2.86 Å) and 11 Y at 3.63 to 3.77 Å", "Y3": "4 Ni (2 at 2.76 and 2 at 3.46 Å, the nearest two 98° apart) and 10 Y at 3.40 to 3.68 Å", "Ni": "8 Y (6 at 2.76 to 2.86 and 2 at 3.46 Å)"}, "lowest_mixture_of_other_formulas": [{"formula": "Y3Ni", "space_group": "Pnma", "share_of_atoms": 0.8, "formation_energy_eV_per_atom": -0.206, "structure_is_from": "the Materials Project"}, {"formula": "YNi", "space_group": "Pnma", "share_of_atoms": 0.2, "formation_energy_eV_per_atom": -0.374, "structure_is_from": "the Materials Project"}], "energy_above_that_mixture_meV_per_atom": 27}, "structure": {"cell": {"a": 9.691, "c": 6.235}, "sites": [["Y", "2b", "1/3", "2/3", 0], ["Y", "6c", 0.1263, 0.8737, 0.1882], ["Y", "6c", 0.4592, 0.5408, 0.5233], ["Ni", "6c", 0.1898, 0.8102, 0.7747]], "relaxed_in": "r²SCAN", "before_relaxation": {"source": "a calculated one from the Alexandria database", "space_group": "P6_3mc", "cell": {"a": 9.703, "c": 6.217}, "sites": [["Y", "2b", "1/3", "2/3", 0], ["Y", "6c", 0.126, 0.874, 0.198], ["Y", "6c", 0.459, 0.541, 0.5195], ["Ni", "6c", 0.1896, 0.8104, 0.7752]]}}, "notes_on_the_results": {"notes": ["The relaxed crystal is itself among the listed phases, one built by analogy with a form of Y₇Pt₃."]}, "run_times": {"relaxation_and_ground_state": ["The learned potential PET-OMat, first guess at the structure, which DFT may not use (20 atoms): 7 s on 4 vCPUs (AMD EPYC).", "r²SCAN single point, 2 runs (20 atoms): 20 s (112 k-points, light settings) and 98 s (36 k-points, spin-polarised) on 4 vCPUs (Intel Xeon).", "r²SCAN single point, 8 runs (spin-polarised): from 15 s (20 atoms, 112 k-points, light settings) to 4.7 min (40 atoms, 56 k-points, light settings) on 16 vCPUs, summing to 13 min.", "r²SCAN relaxation, 2 runs (spin-polarised): 2.1 min (20 atoms, 96 k-points, 6 steps) and 3.7 min (40 atoms, 40 k-points, 4 steps) on 16 vCPUs (Intel Xeon).", "r²SCAN single point with band energies (20 atoms, 200 k-points, bands at 72 k-points, spin-polarised): 90 s on 16 vCPUs (AMD EPYC).", "Together these used 5.6 vCPU-hours."]}}